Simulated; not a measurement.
{"formula": "HfFeIr", "space_group": "Imma", "property": "Bader charges", "method": {"name": "r²SCAN, with Bader's analysis of the density", "program": "our DFT code", "known_error": "In our tests on over 100 crystals, our DFT code's and VASP's mean charges of an element differed by 0.01 e in the median, and by about 0.3 e at most, in perchlorates, where our DFT code's match a calculation with all the electrons."}, "notes": ["A Bader charge is not an oxidation state: in a salt it's usually smaller, and in an alloy it also counts how the atoms share the space.", "Our own script averages the atoms' charges, and gives any maximum of the density on a bond between two like atoms of a non-metal or metalloid to those atoms.", "Electrons between the atoms, as in an electride, count as an atom's unless the density has a maximum there.", "The values leave out spin–orbit coupling.", "The remaining notes are on the crystal's structure and ground state.", "r²SCAN puts the magnetic metals Cr, Fe and Co too low in energy beside many of their compounds, so one that has been made can seem unstable, most of all where that element is among its competing phases.", "r²SCAN can give a metal moments that are too large, or that the real one lacks, and can choose the wrong order."], "values": {"mean_charges_e": {"Hf": 1.63, "Fe": 0.1, "Ir": -1.73}, "mean_basin_volumes_Å3": {"Hf": 13.5, "Fe": 12.1, "Ir": 21.2}}, "structure": {"cell": {"a": 4.881, "b": 5.397, "c": 7.119}, "sites": [["Hf", "4e", 0, 0.25, 0.6199], ["Fe", "4c", 0.25, 0.25, 0.25], ["Ir", "4a", 0, 0, 0]], "relaxed_in": "r²SCAN", "starting_structure": "a calculated one from the Alexandria database"}, "ground_state": {"method": "r²SCAN", "program": "our DFT code", "energy_above_hull_meV_per_atom": 51, "magnetic_order": "ferromagnetic"}, "run_times": {"this_property": ["Our DFT code, r²SCAN single point with Bader charges (6 atoms, 1,024 k-points, spin-polarised): 34 s on 16 vCPUs (AMD EPYC)."]}}